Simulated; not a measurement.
{"property": "capture of carriers at a defect's level", "host": "α-Al₂O₃", "formula": "Al2O3", "space_group": "R-3c", "defect": "Pt on a site of Al", "symbol": "Pt_Al", "level": "(-1/-2)", "series": ["Capture at the levels of Pt_Al in α-Al₂O₃", "Capture at the (-1/-2) level of Pt_Al in α-Al₂O₃, alone and with a neighbouring defect", "Capture at the (-1/-2) level of defects on a site of Al in α-Al₂O₃", "Capture at the (-1/-2) level of Pt on a cation's site, in several hosts"], "method": "Every value is calculated by DFT, and not measured, in our plane-wave PAW DFT code. Each is under its method's name: the screened hybrid HSE06; DD-r²SCAN, which is r²SCAN with a share of 1/ε∞ = 0.322 of unscreened exact exchange; the middle-range hybrid HISS; or plain r²SCAN, whose gap is too narrow. The cell has 190 sites, on r²SCAN's lattice, with one mean-value k-point and smooth cutoffs centred on 510 eV (HSE06 and HISS) and 570 eV (DD-r²SCAN and r²SCAN). Each charge's start came from a search of many sites, shapes and spins in r²SCAN and HSE06. HSE06 relaxed those starts. To find two states that a downhill path joins, one charge's structure is then given the other charge and relaxed. Each method relaxed both states at those spins, and followed each along the line through the minima, with closed shells kept unpolarised. Lower electronic states were searched for at both minima's structures, and not at the other points. The points take a looser SCF tolerance than the default, which moved a test's energy by under 0.2 meV. Where the carrier leaves its orbital on the defect, the difference of the two curves is extended as a straight line. Levels have Kumagai and Oba's correction (Phys. Rev. B 89, 195205), and count from that method's own band edges. The ions beyond the cell are added, as a second vibration that a point charge displaces, to the relaxation energies, Huang–Rhys factors, light, barriers and cross-sections. Cross-sections follow Alkauskas, Yan and Van de Walle (Phys. Rev. B 90, 075202), on each method's anharmonic curves. All take HSE06's electron–phonon coupling with the bands within 26 meV of the edge, uncorrected for the cell's charge, and a point charge's Sommerfeld factor at HSE06's harmonic mean mass. That analysis is by our own code. There is no spin–orbit coupling, dispersion term, vibrational entropy or narrowing of the gap by vibrations.", "lab_check": {"result": "This kind missed most of the marks that were set before it was compared with measurements. Only its levels passed. The figures are HSE06's, mostly for Si, Ge and GaN, and no gate oxide or silicon nitride was checked.", "levels": "Passed in HSE06 and DD-r²SCAN, and missed in the other two. 55 of 57 were found, and missed by 0.13 eV on average (10% of the gap), and by up to 0.67. DD-r²SCAN's missed by 0.13, HISS's by 0.18 and r²SCAN's by 0.28. Differences within a host missed by 0.14 eV, which is 90% of their mean size, though those over 0.2 eV had the right sign in 93% of pairs. The only three in oxides (Ga₂O₃ and ZnO) were all about 0.4 eV too shallow (34 to 71% of their depth). HSE06's gaps of GaN and AlN are 8% too narrow, and the other hybrids' 5 to 16% too wide. Oxides' gaps may be further off.", "relaxation_energies": "Missed. 20 were too large by 0.17 eV on average (53% of the measured mean), as an offset and not a factor, and the other hybrids' were larger still. In GaN about 0.07 eV of that comes from how the measured ones are defined. Changes within a host were good to 28%, and those over 0.1 eV had the right sign in 96% of pairs. Ten phonon energies were 37% too low, largely as they leave out the ions beyond the cell.", "light": "Missed. All 16 energies were too low, by 0.45 eV on average (17%; DD-r²SCAN's missed by 12% and HISS's by 11%) and by up to 1.3 in ZnO, though changes over 0.2 eV within a host all had the right sign. Ten widths in GaN were within 11% on average, but their order was unreliable.", "cross_sections": "Missed badly. 30 of 44 got a value. The 16 that release under three times their relaxation energy were off by a median factor of 10, and by up to 10⁵. The other 14 were off by a median factor of about 6,000, and by up to 10¹⁰ or more, nearly all too low, as were all 7 at attractive centres.", "barriers": "Missed. The cross-sections' own had a value for only 11, which missed by 0.02 eV on average, or as much as their size. Of the 16 classical barriers on the curves, 8 were under 0.1 eV, and the rest were 0.12 to 2.3 eV. So a high barrier or a small cross-section here doesn't show that the real capture is slow."}, "known_error": "A random sample, of 69 levels of 25 defects, was repeated in HSE06 in a cell about twice as large, at one k-point. In gaps over 2 eV the levels moved by 0.3% of the gap on average, the relaxation energies by 1.5% of their mean and the barriers by 5% of theirs. In narrower gaps those were 1.3%, 7% and 27%, the last mostly in a few cases. Cross-sections typically moved under twofold, but at worst by over 10⁵ (in Ge). By the later, fuller set of those repeats, about one in nine distances between the minima, and one in seven Huang–Rhys factors, moved by 10% or more. Searching 26 crossings in all coordinates changed their barriers by about 20% of their mean, and lowered 5 by over 0.1 eV. In a small cell, VASP's HSE06 repeated 172 sums of the two relaxation energies to 0.3% of their mean in the wider gaps, and to 0.5% in the narrower. In one more it ended in another electronic state, and was 55% higher. A barrier that rests on an extended curve is rough. Searching 47 defects again, with three times the random moves, found a state that was over 0.1 eV lower at 5 of their 154 stable charges (3%), all in oxides.", "definitions": "Q is the mass-weighted distance along the straight line from the higher charge's minimum (x = 0) to the lower's (x = 1). A charge's relaxation energy is its energy at the other's structure above its own minimum. Its phonon energy is from the cell's curvature along Q about that minimum, and its Huang–Rhys factor counts the phonons in its relaxation. A barrier on the curves is the least classical energy at which the two states meet, with the carrier at its band's edge. Tunnelling or a crossing off the line can make a real activation energy far lower, and a repulsive centre's field adds to it. Marcus's is (released − λ)²/4λ, for the mean relaxation energy λ, where the two are within twofold. A capture is inverted if it releases more than the final charge's relaxation energy. Light's energies are vertical ones, between the level and that band's edge. They're given where they lie in the gap and both charges keep the carrier on the defect, and don't show that it glows. A width is at half height, for a Gaussian. It takes one vibration along the line for all those in the cell, and so is narrower than they would give wherever soft and stiff ones both take part. A cross-section is for direct capture by many phonons alone, into one final structure, and is the coefficient over √(3kT/m), with the density-of-states mass. It leaves out capture through excited or hydrogen-like states, other vibrations, Auger capture and light, so a real one can be far larger. The carrier is taken to be in its band, though many oxides trap holes by themselves. A host's atom between the sites, with an empty site beside it, has sometimes just swung aside by about 1 Å, with its bonds whole. A small v is a vacancy.", "notes_with_values_in_HSE06_unless_they_name_another_method": ["Some of these results are doubtful; see the notes after them."], "band_gap_eV": {"HSE06": 8.11, "DD-r²SCAN": 10.15, "HISS": 9.45, "r²SCAN": 7.15}, "level_above_valence_band_eV": {"HSE06": 6.09, "DD-r²SCAN": 7.28, "HISS": 6.85, "r²SCAN": 5.35}, "distance_between_the_minima_u½Å": {"HSE06": 8.57, "DD-r²SCAN": 7.73, "HISS": 7.69, "r²SCAN": 8.78}, "longest_move_of_an_atom_Å": {"HSE06": 0.58, "DD-r²SCAN": 0.52, "HISS": 0.52, "r²SCAN": 0.6}, "part_of_each_relaxation_energy_from_ions_beyond_the_cell_eV": 0.39, "states": [{"charge": -1, "net_spin_μB": 2, "structure_in_HSE06": "One Pt lies on a 6-fold site of Al, with 6 O at 2.09 to 2.22 Å and 1 Al at 2.71 Å.", "relaxation_energy_eV": {"HSE06": 2.42, "DD-r²SCAN": 2.38, "HISS": 2.34, "r²SCAN": 2.43}, "phonon_energy_meV": {"HSE06": 20, "DD-r²SCAN": 21, "HISS": 21, "r²SCAN": 20}, "Huang_Rhys_factor": {"HSE06": 100.0, "DD-r²SCAN": 98.0, "HISS": 96.0, "r²SCAN": 110.0}}, {"charge": -2, "net_spin_μB": 1, "structure_in_HSE06": "One Pt lies 0.69 Å from a 6-fold site of Al, with 4 O at 2.01 to 2.54 Å.", "relaxation_energy_eV": {"HSE06": 1.77, "DD-r²SCAN": 1.84, "HISS": 1.84, "r²SCAN": 1.76}, "phonon_energy_meV": {"HSE06": 14, "DD-r²SCAN": 15, "HISS": 15, "r²SCAN": 15}, "Huang_Rhys_factor": {"HSE06": 99.0, "DD-r²SCAN": 99.0, "HISS": 99.0, "r²SCAN": 97.0}}], "electron_capture": {"reaction": "Pt_Al(-1) + e⁻ → Pt_Al(-2)", "centre": "repulsive", "energy_released_eV": {"HSE06": 2.03, "DD-r²SCAN": 2.87, "HISS": 2.6, "r²SCAN": 1.8}, "barrier_rests_on_an_extended_curve_in": "HSE06, DD-r²SCAN and HISS", "barrier_on_the_curves_eV": {"HSE06": 0.02, "r²SCAN": 0.0}, "Marcus's_barrier_eV": {"HSE06": 0.0, "DD-r²SCAN": 0.07, "HISS": 0.03, "r²SCAN": 0.01}, "emitted_light_eV": {"HSE06": 0.26, "DD-r²SCAN": 1.03, "HISS": 0.76}, "its_width_at_0_K_eV": {"DD-r²SCAN": 0.58, "HISS": 0.58}, "absorbed_light_that_frees_the_carrier_eV": {"HSE06": 4.45, "DD-r²SCAN": 5.24, "HISS": 4.94, "r²SCAN": 4.23}, "doubts_on_the_cross_section": "The coupling along the line is very weak, as it is where symmetry forbids it, so other vibrations, or a band just past the edge, may carry the capture.", "direct_multiphonon_cross_section_at_300_K_cm²": {"HSE06": 7.2e-18, "DD-r²SCAN": 5.3e-20, "HISS": 4.8e-19, "r²SCAN": 1.2e-17}, "its_range_among_the_hybrids_in_decades": 2.1, "in_HSE06": {"coupling_eV_per_u½Å": 0.0035, "coupling_taken_at": "Pt_Al(-2)", "Sommerfeld_factor_at_300_K": 0.011, "coefficient_at_300_K_cm³_per_s": 1.4e-10, "cross_section_cm²": {"150 K": 1.9e-18, "450 K": 1.3e-17}, "its_activation_energy_near_300_K_eV": 0.04}}, "hole_capture": {"reaction": "Pt_Al(-2) + h⁺ → Pt_Al(-1)", "centre": "attractive", "energy_released_eV": {"HSE06": 6.09, "DD-r²SCAN": 7.28, "HISS": 6.85, "r²SCAN": 5.35}, "barrier_rests_on_an_extended_curve_in": "HSE06, DD-r²SCAN, HISS and r²SCAN", "barrier_on_the_curves_eV": {"DD-r²SCAN": "over 2.5", "HISS": "over 2.5"}, "Marcus's_barrier_eV": {"HSE06": 1.91, "DD-r²SCAN": "over 2.5", "HISS": "over 2.5", "r²SCAN": 1.27}, "emitted_light_eV": {"HSE06": 3.67, "DD-r²SCAN": 4.9, "HISS": 4.5, "r²SCAN": 2.92}, "its_width_at_0_K_eV": {"HSE06": 0.59, "DD-r²SCAN": 0.61, "HISS": 0.61, "r²SCAN": 0.59}, "absorbed_light_that_frees_the_carrier_eV": {"HSE06": 7.85, "DD-r²SCAN": 9.12, "HISS": 8.68, "r²SCAN": 7.11}, "doubts_on_the_cross_section": "The coupling is that of one of several orbitals of nearly the same energy, so the carrier's own may differ. An attractive centre often captures much faster through its hydrogen-like states.", "direct_multiphonon_cross_section_at_300_K_cm²": {"HSE06": "under 1e-24", "DD-r²SCAN": "under 1e-24", "HISS": "under 1e-24", "r²SCAN": "under 1e-24"}, "in_HSE06": {"coupling_eV_per_u½Å": 0.0009, "coupling_taken_at": "Pt_Al(-1)", "Sommerfeld_factor_at_300_K": 31.0}}, "agreement_between_methods": {"the_level_lies": {"in the gap's upper half": "HSE06, DD-r²SCAN, HISS and r²SCAN"}, "the_lower_barrier_on_the_curves_is": {"the electron's": "HSE06, DD-r²SCAN, HISS and r²SCAN"}, "the_electron's_capture_is": {"inverted": "HSE06, DD-r²SCAN, HISS and r²SCAN"}, "the_hole's_capture_is": {"inverted": "HSE06, DD-r²SCAN, HISS and r²SCAN"}, "range_of_λ_among_the_hybrids_as_percent_of_its_mean": 1}, "atoms_in_HSE06": {"orbital_that_takes_the_carrier": "By Löwdin's projections at x = 0.4 and one k-point, which can make like atoms differ, it has 68% on Pt1 (mostly d), 8% on O2 (mostly p), 7% on O1 (mostly p), 6% on O6 (mostly p) and 5% on O4 (mostly p), and 0% on the half of the atoms that is furthest from the defect.", "bonds_and_near_distances_that_change_most_Å_from_-1_to_-2": ["O4–Pt1 2.221 → 2.738", "O6–Pt1 2.222 → 2.737", "O5–Pt1 2.222 → 2.538", "Al2–O8 2.015 → 2.166", "Al1–O4 1.954 → 1.857", "Al3–O7 2.015 → 2.110"], "columns": "atom | place at x = 0, in Å from the defect's middle | move to x = 1, in Å | moments at x = 0 and 1, in μB | Bader charges likewise", "nearest_atoms": ["Pt1 | 0.00 0.00 0.00 | -0.20 0.01 0.55 | 1.34 0.71 | 0.94 0.43", "O1 | -0.84 1.73 0.82 | 0.01 0.17 -0.07 | 0.09 0.04 | -1.58 -1.59", "O2 | -1.07 -1.60 0.82 | -0.01 -0.20 -0.11 | 0.09 0.03 | -1.58 -1.59", "O3 | 1.92 -0.13 0.82 | -0.01 0.00 -0.04 | 0.09 0.08 | -1.58 -1.60", "O4 | 0.83 -1.34 -1.56 | -0.02 -0.01 -0.04 | 0.10 0.00 | -1.61 -1.70", "O5 | -1.58 -0.05 -1.56 | 0.01 0.01 -0.02 | 0.10 0.04 | -1.61 -1.68", "Al1 | 0.00 0.00 -2.71 | 0.01 0.00 0.12 | 0.01 0.00 | 2.59 2.59", "Al2 | 0.00 2.75 -0.57 | 0.05 -0.05 -0.08 | 0.00 0.00 | 2.59 2.59", "Al3 | 2.38 -1.37 -0.57 | -0.09 0.04 -0.04 | 0.00 0.00 | 2.59 2.59", "O7 | 3.91 -1.42 0.75 | 0.01 0.00 -0.01 | 0.01 0.00 | -1.72 -1.72", "O8 | -0.72 4.10 0.75 | 0.02 0.09 -0.01 | 0.01 0.00 | -1.72 -1.71"]}, "curves_in_HSE06": {"columns": "x | Q in u½Å | the cell's energy in eV above its own minimum, of Pt_Al(-1) | of Pt_Al(-2). Brackets mark a point that the curve leaves out, as one charge's electrons are changing their state there or before it, and a dash one that wasn't obtained.", "points": ["-0.73 | -6.29 | 2.621 | –", "-0.56 | -4.79 | 1.423 | –", "-0.38 | -3.29 | 0.625 | –", "-0.22 | -1.87 | 0.186 | (2.096)", "0.00 | 0.00 | 0.000 | 1.371", "0.20 | 1.71 | 0.126 | 0.851", "0.40 | 3.43 | 0.445 | 0.490", "0.60 | 5.14 | 0.888 | 0.235", "0.80 | 6.86 | 1.416 | 0.066", "1.00 | 8.57 | 2.023 | 0.000", "1.30 | 11.15 | (3.012) | 0.187", "1.53 | 13.11 | – | 0.613", "1.79 | 15.33 | – | 1.392", "2.07 | 17.78 | – | 2.598"]}, "host_crystal": {"primitive_cell_Å": ["-4.7596 0.0000 0.0000", "2.3798 -4.1219 0.0000", "-2.3798 1.3740 4.3321"], "supercell_matrix": [[-2, -3, -1], [0, 2, -1], [3, 0, -1]], "nearest_image_Å": 12.7, "means_over_directions_in_r²SCAN": {"optical_permittivity": 3.1, "static_permittivity": 10.1, "mean_longitudinal_optical_phonon_meV": 108}, "masses_of_one_band_and_valley_in_HSE06": {"electron": {"density_of_states": 0.38, "harmonic_mean": 0.38}, "hole": {"density_of_states": 2.1, "harmonic_mean": 0.9}}}, "notes_on_the_results": {"notes_with_values_in_HSE06_unless_they_name_another_method": ["Pt_Al(-2) is never the lowest charge (a negative U), by at least 0.00 eV: -1 and -3 are equal at 6.08 eV from the valence band's edge."]}, "run_times": ["HSE06 relaxation and search for lower electronic states in our DFT code, 3 runs (190 atoms): 23 to 31 s each on one H100.", "HSE06 in our DFT code: both charges' relaxations, the points of both curves, and the searches for lower electronic states (190 atoms): 239 s on one H100.", "HSE06 relaxation of the perfect supercell, and band edges in the primitive cell, in our DFT code (190 atoms): 22 s on one H200.", "HSE06 electron–phonon couplings with the band edges in our DFT code (190 atoms): 140 s on one H100.", "DD-r²SCAN in our DFT code: both charges' relaxations, the points of both curves, and the searches for lower electronic states (190 atoms): 323 s on one H100.", "DD-r²SCAN relaxation of the perfect supercell, and band edges in the primitive cell, in our DFT code (190 atoms): 15 s on one H100.", "HISS in our DFT code: both charges' relaxations, the points of both curves, and the searches for lower electronic states (190 atoms): 273 s on one H100.", "HISS relaxation of the perfect supercell, and band edges in the primitive cell, in our DFT code (190 atoms): 28 s on one H200.", "r²SCAN in our DFT code: both charges' relaxations, the points of both curves, and the searches for lower electronic states (190 atoms): 978 s on 32 vCPUs (AMD EPYC 9755).", "r²SCAN relaxation of the perfect supercell, and band edges in the primitive cell, in our DFT code (190 atoms): 20 s on 32 vCPUs (Intel Xeon)."]}